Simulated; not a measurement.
{"formula": "NbO(PO4)", "space_group": "Pna2_1", "property": "vacancy", "of": {"defect": "P vacancy", "charge": 0}, "method": {"name": "r²SCAN supercell, relaxed in a fixed cell", "program": "dft", "known_error": "In 25 pure metals the vacancy's energy was 0.3 eV from the measured one on average and up to 1.1 eV off, and five vacancies other than O's in compounds with a gap were 0.2 to 1.1 eV too low; no alloy or metallic compound was checked, and of magnetic compounds only two oxides, whose O vacancies were 0.3 and 0.9 eV too high."}, "notes": ["It is in a supercell of 112 atoms that repeats every 12.6 Å.", "In the compound the chemical potential of P is at most its element's, and wherever it is lower, the vacancy costs less by as much.", "Only the neutral defect was calculated, though in a crystal with a gap a charged one may cost less.", "The remaining notes are on the crystal's structure and ground state.", "The gap in r²SCAN is typically 20 to 30% too narrow, by our tests."], "structure": {"cell": {"a": 11.329, "b": 6.703, "c": 5.35}, "sites": [["Nb", "4a", 0.0624, 0.1676, 0], ["P", "4a", 0.154, 0.4716, 0.4895], ["O", "4a", 0.005, 0.017, 0.2723], ["O", "4a", 0.082, 0.6652, 0.5008], ["O", "4a", 0.1221, 0.3363, 0.7078], ["O", "4a", 0.1329, 0.3696, 0.2394], ["O", "4a", 0.2147, 0.0272, 0.0063]], "relaxed_in": "r²SCAN", "starting_structure": "a calculated one from the Materials Project"}, "values": {"formation_energy_with_its_atom_put_in_its_element_eV": 11.87, "the_same_with_no_atom_moved_eV": 17.41, "element_as": "black P (space group Cmce; measured enthalpies usually start from red P or else from white P, which lies higher)", "change_of_net_moment_muB": 1.0}, "ground_state": {"method": "r²SCAN", "program": "dft", "energy_above_hull_meV_per_atom": 0, "magnetic_order": "none"}, "notes_on_the_results": {"notes": ["Relaxing moves the nearest atoms: 4 O by between 0.03 Å inwards and 0.09 Å outwards. That counts only the distance from the site, and the whole move is up to 2.77 Å. The distances that shorten by 0.4 Å or more, to under 3.6 Å, are 2 O–O from 2.48 to 1.34 Å, 1 Nb–O from 4.22 to 2.97 Å, 1 Nb–O from 4.06 to 3.04 Å, 1 O–O from 5.04 to 2.69 Å, 1 O–O from 5.24 to 2.98 Å, 1 O–O from 4.19 to 3.11 Å and 4 more, which may include new bonds.", "The crystal's gap in r²SCAN is 2.90 eV, and the vacancy leaves 1.0 electrons in it, about 0.5 eV above the valence band, and 1.0 empty states in it, about 2.2 eV above the valence band.", "A learned potential (PET-OMat) gave DFT its first guess. It also pushed the atoms around this vacancy to look for other minima, and the lowest that it reached in that way led DFT to the form that counts. Such a search can miss a still lower one. Ten further starting structures for DFT had a new bond or two between the vacancy's anions, or one anion moved into the empty site. Those gave no clearly lower form. Also relaxed: the same site from its first guess, 0.13 eV higher (its largest move is O's 2.73 Å, its shortest new contact is O–O at 1.31 Å and its highest filled level lies about 0.7 eV above the valence band); the same site from a starting structure with an anion in the empty site, 0.30 eV higher (its largest move is O's 2.73 Å, its shortest new contact is O–O at 1.31 Å and its highest filled level lies about 0.7 eV above the valence band); the same site from a starting structure with bonded anions, 0.35 eV higher (its largest move is O's 2.03 Å, its shortest new contact is O–O at 1.31 Å and its highest filled level lies about 0.4 eV above the valence band); the same site from the undistorted crystal, 0.49 eV higher; the same site from a starting structure with bonded anions, 0.84 eV higher; the same site from a starting structure with bonded anions, 1.05 eV higher."]}, "run_times": {"this_property": ["The learned potential PET-OMat, relaxations of a supercell with a vacancy (111 atoms, 1 defect position): 8.6 min on 16 vCPUs (AMD EPYC).", "r²SCAN relaxation in a fixed cell, 27 runs (4 k-points): from 21 s (112 atoms, 7 steps) to 6.4 min (111 atoms, 27 steps) on 16 vCPUs, summing to 62 min.", "r²SCAN single point, 29 runs (111 atoms, spin-polarised): from 20 s (4 k-points) to 5.7 min (16 k-points) on 16 vCPUs, summing to 37 min.", "r²SCAN single point, 2 runs (28 atoms): 25 s (16 k-points) and 62 s (64 k-points) on 4 vCPUs (Intel Xeon).", "Together these used 29 vCPU-hours.", "Its runs, timed or not, include those on the perfect crystal, but not any shared ones behind its element's energy."]}}